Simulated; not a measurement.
{"formula": "La3NiIn11", "space_group": "P4/mmm", "property": "electric field gradients and quadrupole couplings", "method": {"name": "r²SCAN", "program": "our DFT code", "known_error": "In our tests on 74 crystals, 83 quadrupole couplings of various elements lay typically 10% from the measured ones, and within 25% four times in five, though small ones can be far off."}, "notes": ["The gradients are for atoms at rest. Vzz is the tensor's principal value of largest size. A coupling is the size of eQVzz/h, for the isotope's tabulated quadrupole moment Q (Stone, IAEA, INDC(NDS)-0833, 2021). A site's number counts its element's sites in the structure's order.", "Spin–orbit coupling is left out, which can move the gradients at and beside In. In our tests it moved some heavy elements' by next to nothing, and Bi's in Bi₂Se₃ by over half.", "The gradient at Ni is less sure than the known error says. In our repeats of gradients over 0.3 × 10²¹ V/m² that passed our other checks, our DFT code's and VASP's sizes differed by over a quarter at 17 of 48 sites of Ni and 12 of 44 of Ir, against 4% of all others."], "caution": "Some of these results are doubtful; see the notes after them.", "structure": {"cell": {"a": 4.723, "c": 17.128}, "sites": [["La", "1a", 0, 0, 0], ["La", "2g", 0, 0, 0.2797], ["Ni", "1b", 0, 0, 0.5], ["In", "1c", 0.5, 0.5, 0], ["In", "2h", 0.5, 0.5, 0.281], ["In", "4i", 0, 0.5, 0.1391], ["In", "4i", 0, 0.5, 0.416]], "relaxed_in": "r²SCAN", "starting_structure": "a guess, made by putting other elements into a known structure and scaling its cell"}, "values": {"sites": {"La1": {"Vzz_1e21_V_per_m2": 1.26, "asymmetry": 0.0, "isotope": "139La", "quadrupole_coupling_size_MHz": 6.29, "highest_NQR_line_MHz": 1.35}, "La2": {"Vzz_1e21_V_per_m2": 0.59, "asymmetry": 0.0, "isotope": "139La", "quadrupole_coupling_size_MHz": 2.94, "highest_NQR_line_MHz": 0.63}, "Ni": {"Vzz_1e21_V_per_m2": -1.55, "asymmetry": 0.0, "isotope": "61Ni", "quadrupole_coupling_size_MHz": 6.06, "highest_NQR_line_MHz": 3.03}, "In1": {"Vzz_1e21_V_per_m2": 12.0, "asymmetry": 0.0, "Vzz_axis": "along c", "isotope": "115In", "quadrupole_coupling_size_MHz": 224, "highest_NQR_line_MHz": 37.3}, "In2": {"Vzz_1e21_V_per_m2": 10.3, "asymmetry": 0.0, "Vzz_axis": "along c", "isotope": "115In", "quadrupole_coupling_size_MHz": 193, "highest_NQR_line_MHz": 32.2}, "In3": {"Vzz_1e21_V_per_m2": 12.2, "asymmetry": 0.06, "Vzz_axis": "at right angles to c", "isotope": "115In", "quadrupole_coupling_size_MHz": 228, "highest_NQR_line_MHz": 38.0}, "In4": {"Vzz_1e21_V_per_m2": 17.4, "asymmetry": 0.1, "Vzz_axis": "at right angles to c", "isotope": "115In", "quadrupole_coupling_size_MHz": 325, "highest_NQR_line_MHz": 54.2}}}, "ground_state": {"method": "r²SCAN", "program": "our DFT code", "energy_above_hull_meV_per_atom": 7, "magnetic_order": "none"}, "notes_on_the_results": {"notes": ["By Löwdin's projections, In1's p orbital along the axis of Vzz holds 0.54 electrons, and the two across it 0.69 each on average; In3's p orbital along the axis of Vzz holds 0.53 electrons, and the two across it 0.68 each on average; In4's p orbital along the axis of Vzz holds 0.52 electrons, and the two across it 0.74 each on average. These counts move charge from anions to cations, so they compare only between sites with like neighbours, and to about 0.03 electron. In our tests such counts followed large changes of a gradient, but not always those of about 10%.", "At La1, La2 and Ni, a coarser mesh of k-points may change the gradient by up to a quarter, or by 0.04 × 10²¹ V/m² where it is small."]}, "run_times": {"this_property": ["Our DFT code, r²SCAN single point with electric field gradients (15 atoms, 484 k-points): 10 s on 16 vCPUs (AMD EPYC).", "Our DFT code, r²SCAN single point with electric field gradients (15 atoms, 256 k-points): 25 s on 4 vCPUs (AMD EPYC).", "Our DFT code, r²SCAN single point (15 atoms, 256 k-points): 34 s on 4 vCPUs (AMD EPYC).", "Together these used 6.6 vCPU-minutes."]}}